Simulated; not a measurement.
{"formula": "CaPd3V4O12", "space_group": "R-3", "property": "relaxed structure and formation energy", "method": {"name": "r²SCAN+U (U = 1 eV on V)", "program": "dft", "known_error": "On oxides and halides with a U in our tests, it missed measured formation enthalpies by 0.03 eV per atom and volumes by 1% on average. Its competing phases and elements may have used any of our builds. Put on one zero, their energies agreed within 0.13 meV per atom in nine of ten, but about one magnetic run in fifty ended in another state."}, "notes": ["A learned potential took the relaxation's first steps, and DFT finished it. No distortion of lower symmetry was looked for, except any that an order of spins or orbitals brings, so the crystal may be unstable against one.", "The hull is built from a list of measured and predicted phases of these elements, in the same method. Most of those were relaxed by a learned potential and then loosely by DFT, which in a few left the potential's cell as it was.", "The energies of the metals with a U, and of O₂, F₂ and Cl₂, each have a shift that is fitted to measured formation enthalpies.", "A label such as V1 counts that element's sites, in the structure's order.", "The measured crystal that matches it was made under high pressure, and may be only metastable at normal pressure.", "The formation energy is relative to fcc Ca, fcc Pd (ferromagnetic in r²SCAN, unlike the real metal; the moments lower that metal by about 10 meV per Pd atom), V's fitted energy and O₂'s fitted energy.", "r²SCAN+U can choose the wrong magnetic order, or give one to a crystal that really has none.", "A U can give moments to a compound with one d electron that really has none, as it does the metal SrVO₃, and VO₂, whose ions really pair.", "With a U, an order of the d orbitals can distort a crystal far more than it really does."], "caution": "Some of these results are doubtful; see the notes after them.", "values": {"formation_energy_eV_per_atom": -1.971, "energy_above_hull_meV_per_atom": 112, "band_gap_eV": 0.0, "states_at_fermi_level_per_eV_per_atom": 0.07, "unenhanced_sommerfeld_coefficient_mJ_per_K2_per_mol_of_atoms": 0.16, "density_g_per_cm3": 6.15, "volume_Å3_per_atom": 10.19, "magnetic_order": "ferromagnetic", "kind_of_order_is_decided_in_this_method": true, "net_moment_μB_per_formula_unit": 4.0, "dimensions_of_bonding": 3, "is_polar": false, "nearest_neighbours_Å": {"V–O": 1.88, "Pd–O": 2.03, "Ca–O": 2.54}, "neighbours": {"Ca": "12 O (6 at 2.54 and 6 at 2.59 Å) [CaO₁₂ icosahedron]", "Pd": "8 O (4 at 2.03 to 2.04 and 4 at 2.80 to 2.82 Å) [PdO₄ square, angles 83 to 97°; 4 more O at 3.19 to 3.24 Å]", "V1": "6 O at 1.94 Å [VO₆ octahedron]", "V2": "6 O (2 at 1.88, 2 at 1.97 and 2 at 2.01 Å) [VO₆ octahedron, angles 87 to 93°]", "O1": "2 V at 1.94 and 1.97 Å, 2 Pd at 2.03 and 2.82 Å and 1 Ca at 2.54 Å", "O2": "2 V at 1.88 and 2.01 Å, 2 Pd at 2.04 and 2.80 Å and 1 Ca at 2.59 Å"}, "shortest_distances_of_other_pairs_Å": {"Ca–V": 3.19, "Pd–V": 3.19, "Ca–Pd": 3.71, "Pd–Pd": 3.71, "V–V": 3.71}, "lowest_mixture_of_other_formulas": [{"formula": "CaV2O6", "space_group": "C2/m", "share_of_atoms": 0.45, "formation_energy_eV_per_atom": -2.692, "structure_is_from": "the Materials Project"}, {"formula": "V6O13", "space_group": "C2/m", "share_of_atoms": 0.317, "formation_energy_eV_per_atom": -2.405, "structure_is_from": "the Materials Project"}, {"formula": "PdO", "space_group": "P4_2/mmc", "share_of_atoms": 0.167, "formation_energy_eV_per_atom": -0.66, "structure_is_from": "the Materials Project"}, {"formula": "Pd", "share_of_atoms": 0.067}], "energy_above_that_mixture_meV_per_atom": 112}, "measured": ["Measured at 300 K, in space group Im-3: a = 7.403 Å (Shiro et al., Inorganic Chemistry, 2013; COD 4333754). That crystal was made under high pressure. The relaxed volume is 0.5% larger. The relaxed crystal is less symmetric than the measured one: its cell's shape differs by strains of up to 0.8%, and its atoms are displaced by up to 0.06 Å.", "Measured on CaV4Pd3O12 (Im-3): volume 10.14 Å³/atom (300 K, diffraction)."], "structure": {"cell": {"a": 10.525, "c": 6.373}, "sites": [["Ca", "3a", 0, 0, 0], ["Pd", "9e", 0.5, 0, 0], ["V", "3b", 0, 0, 0.5], ["V", "9d", 0.5, 0, 0.5], ["O", "18f", 0.0211, 0.1568, 0.6836], ["O", "18f", 0.0421, 0.2605, 0.0683]], "relaxed_in": "r²SCAN+U (U = 1 eV on V)", "before_relaxation": {"source": "a measured one from the Crystallography Open Database", "space_group": "Im-3", "cell": {"a": 7.403}, "sites": [["Ca", "2a", 0, 0, 0], ["Pd", "6b", 0, 0.5, 0.5], ["V", "8c", 0.25, 0.25, 0.25], ["O", "24g", 0, 0.1856, 0.2947]]}}, "notes_on_the_results": {"notes": ["The states at the Fermi level are averaged over about 0.1 eV. Its bands overlap so little that this average may be what gives it most of them, so they and the Sommerfeld coefficient are only rough.", "The crystal's relaxation began in space group Im-3 with 20 atoms in the primitive cell, and didn't keep that symmetry.", "Through its 12 O, Ca shares faces with 8 V, edges with 6 Pd, and corners with 12 Pd. Through its 8 O, Pd shares edges with 2 Ca, 4 Pd and 8 V, and corners with 4 Ca. Through its 6 O, each V shares faces with 2 Ca, edges with 6 Pd, and corners with 6 V (V–O–V 143 to 145°).", "No other structure of this formula was found to lie lower.", "Occupations of the d shells' natural orbitals, out of 1 for each spin, with U = 1 eV on V: V1, majority 0.92, 0.35, 0.33, 0.30, 0.22 and minority 0.30, 0.29, 0.19, 0.14, 0.11; V2, majority 0.93, 0.36, 0.33, 0.28, 0.26 and minority 0.30, 0.27, 0.18, 0.15, 0.10.", "The electrons with a U may settle in several states, and this is the lowest that a search found in this cell. The orbitals with a U have less symmetry than the starting structure, and the atoms were free to follow.", "Any gap is under 0.05 eV, as the valence and conduction bands touch or nearly do.", "The crystal comes out as a metal with its U, which suits insulators: a U favours moments, and an order of charges or orbitals that would open a gap can be missed."]}, "run_times": {"relaxation_and_ground_state": ["r²SCAN+U single point (20 atoms, 4×4×4 k-mesh, spin-polarised): 15 s on 4 vCPUs (AMD EPYC).", "r²SCAN+U search for the lowest filling of the orbitals, 3 runs (20 atoms, spin-polarised, light settings): from 27 s (18 k-points) to 10 min (3×3×3 k-mesh) on 4 vCPUs (AMD EPYC), summing to 14 min.", "r²SCAN+U single point, 6 runs (20 atoms, spin-polarised): from 14 s (3×3×3 k-mesh, light settings) to 66 s (4×4×4 k-mesh) on 4 vCPUs (AMD EPYC), summing to 3.2 min.", "r²SCAN+U single point, 18 runs: from 12 s (20 atoms, 150 k-points, light settings) to 95 s (40 atoms, 75 k-points, spin-polarised, light settings) on 16 vCPUs (AMD EPYC), summing to 12 min.", "r²SCAN+U relaxation, 8 runs (spin-polarised): from 95 s (20 atoms, 6×6×6 k-mesh, 5 steps) to 5.1 min (40 atoms, 256 k-points, 2 steps) on 16 vCPUs (AMD EPYC), summing to 25 min.", "r²SCAN+U single point with band energies, 4 runs (20 atoms, 8×8×8 k-mesh, spin-polarised): from 68 s (bands at 15 k-points) to 2.4 min (bands at 292 k-points) on 16 vCPUs (AMD EPYC), summing to 6.7 min.", "Together these used 13 vCPU-hours."]}}